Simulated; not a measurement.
{"formula": "Nb3Cl7", "space_group": "Cmce", "property": "electric field gradients and quadrupole couplings", "method": {"name": "r²SCAN", "program": "dft", "known_error": "In our tests on 74 crystals, 83 quadrupole couplings of various elements lay typically 10% from the measured ones, and within 25% four times in five, though small ones can be far off."}, "notes": ["The gradients are for atoms at rest. Vzz is the tensor's principal value of largest size. A coupling is the size of eQVzz/h, for the isotope's tabulated quadrupole moment Q (Stone, IAEA, INDC(NDS)-0833, 2021). A site's number counts its element's sites in the structure's order."], "caution": "Some of these results are doubtful; see the notes after them.", "structure": {"cell": {"a": 13.593, "b": 12.581, "c": 11.112}, "sites": [["Nb", "8f", 0, 0.1346, 0.0962], ["Nb", "16g", 0.1087, 0.0619, 0.8881], ["Cl", "8d", 0.2519, 0, 0], ["Cl", "8e", 0.25, 0.3578, 0.25], ["Cl", "8f", 0, 0.1479, 0.7338], ["Cl", "16g", 0.1239, 0.0919, 0.2469], ["Cl", "16g", 0.1246, 0.2362, 0.9877]], "relaxed_in": "r²SCAN", "starting_structure": "a measured one from the Crystallography Open Database"}, "values": {"sites": {"Nb1": {"Vzz_1e21_V_per_m2": 4.66, "asymmetry": 0.07, "isotope": "93Nb", "quadrupole_coupling_size_MHz": 36.0, "highest_NQR_line_MHz": 6.0}, "Nb2": {"Vzz_1e21_V_per_m2": -5.86, "asymmetry": 0.38, "isotope": "93Nb", "quadrupole_coupling_size_MHz": 45.3, "highest_NQR_line_MHz": 7.46}, "Cl1": {"Vzz_1e21_V_per_m2": -9.34, "asymmetry": 0.52, "Vzz_axis": "at 89° to its shortest bond (to Nb)", "isotope": "35Cl", "quadrupole_coupling_size_MHz": 18.5, "highest_NQR_line_MHz": 9.64}, "Cl2": {"Vzz_1e21_V_per_m2": 14.6, "asymmetry": 0.42, "Vzz_axis": "at 22° to its shortest bond (to Nb)", "isotope": "35Cl", "quadrupole_coupling_size_MHz": 28.8, "highest_NQR_line_MHz": 14.8}, "Cl3": {"Vzz_1e21_V_per_m2": 9.26, "asymmetry": 1.0, "isotope": "35Cl", "quadrupole_coupling_size_MHz": 18.3, "highest_NQR_line_MHz": 10.6}, "Cl4": {"Vzz_1e21_V_per_m2": -9.45, "asymmetry": 0.4, "Vzz_axis": "at 89° to its shortest bond (to Nb)", "isotope": "35Cl", "quadrupole_coupling_size_MHz": 18.7, "highest_NQR_line_MHz": 9.58}, "Cl5": {"Vzz_1e21_V_per_m2": -9.47, "asymmetry": 0.42, "Vzz_axis": "at 89° to its shortest bond (to Nb)", "isotope": "35Cl", "quadrupole_coupling_size_MHz": 18.7, "highest_NQR_line_MHz": 9.62}}}, "ground_state": {"method": "r²SCAN", "program": "dft", "energy_above_hull_meV_per_atom": 0, "magnetic_order": "none"}, "notes_on_the_results": {"notes": ["By Löwdin's projections, Cl2's p orbital along the axis of Vzz holds 1.69 electrons, and the two across it 1.91 each on average; Cl4's p orbital along the axis of Vzz holds 1.87 electrons, and the two across it 1.71 each on average; Cl5's p orbital along the axis of Vzz holds 1.87 electrons, and the two across it 1.72 each on average. These counts move charge from anions to cations, so they compare only between sites with like neighbours, and to about 0.03 electron. In our tests such counts followed large changes of a gradient, but not always those of about 10%.", "Where the asymmetry is near 1, Vzz's sign and axis say little.", "The remaining notes are on the crystal's structure and ground state.", "At its size, the gap in r²SCAN is typically 20 to 40% too narrow, by our tests, and can be under half the real one."]}, "run_times": {"this_property": ["r²SCAN single point with electric field gradients (40 atoms, 48 k-points): 23 s on 16 vCPUs (AMD EPYC).", "r²SCAN single point (40 atoms, 48 k-points): 31 s on 16 vCPUs (AMD EPYC).", "Together these used 14 vCPU-minutes."]}}